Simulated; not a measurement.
{"formula": "BaZrN2", "space_group": "P4/nmm", "property": "electronic permittivity and Born charges", "method": {"name": "HSE06 perturbation theory, with the ions held, on the structure from r²SCAN", "program": "dft", "known_error": "In our tests of HSE06 on 19 crystals without moments, the electronic permittivity was typically 2% from the measured one, and at worst 35% too low."}, "notes": ["The indices and the reflectance, at normal incidence, hold well below the gap and above the vibrations, and the polarisability is by Clausius and Mossotti's relation. A single permittivity is a mean over directions, and the single index and the reflectance follow from the mean electronic permittivity. The principal indices are listed lowest first, and the birefringence is their spread.", "Tensors have x along a and y in the plane of a and b, and a Born tensor is that of the atom at its site's listed position, with a row for each direction of the field. An element's sites are numbered in the structure's order.", "The structure's stability wasn't tested in HSE06.", "The remaining notes are on the crystal's structure and ground state.", "The gap in r²SCAN is typically 20 to 30% too narrow, by our tests."], "caution": "Some of these results are doubtful; see the notes after them.", "structure": {"origin_choice": 2, "cell": {"a": 4.17, "c": 8.401}, "sites": [["Ba", "2c", 0.25, 0.25, 0.3481], ["Zr", "2c", 0.25, 0.25, 0.9124], ["N", "2a", 0.75, 0.25, 0], ["N", "2c", 0.25, 0.25, 0.6754]], "relaxed_in": "r²SCAN", "starting_structure": "a calculated one from the Materials Project"}, "values": {"electronic_permittivity": 6.2, "refractive_index": 2.49, "principal_refractive_indices": [2.469, 2.469, 2.531], "birefringence": 0.062, "reflectance_below_the_gap": 0.182, "electronic_polarisability_Å3_per_formula_unit": 11.1, "electronic_permittivity_tensor": [[6.09, 0, 0], [0, 6.09, 0], [0, 0, 6.4]], "born_charges_e": [{"site": "Ba", "mean": 2.8, "tensor": [[2.62, 0, 0], [0, 2.62, 0], [0, 0, 3.15]]}, {"site": "Zr", "mean": 4.15, "tensor": [[4.46, 0, 0], [0, 4.46, 0], [0, 0, 3.55]]}, {"site": "N1", "mean": -3.64, "tensor": [[-4.54, 0, 0], [0, -4.54, 0], [0, 0, -1.84]]}, {"site": "N2", "mean": -3.31, "tensor": [[-2.53, 0, 0], [0, -2.53, 0], [0, 0, -4.86]]}]}, "ground_state": {"method": "r²SCAN", "program": "dft", "energy_above_hull_meV_per_atom": 0, "magnetic_order": "none"}, "notes_on_the_results": {"notes": ["Where the gap without exact exchange is narrow or closed, as it is here, HSE06's electronic permittivity can be far off.", "The remaining notes are on the crystal's structure and ground state.", "Learned potentials relaxed some other structures of this formula and put them higher, and DFT didn't calculate them, so one may still be lower."]}, "run_times": {"this_property": ["HSE06 single point (8 atoms, 64 k-points): 16 s on 16 vCPUs (AMD EPYC).", "HSE06 DFPT permittivity and Born charges with their ground state, 2 runs (8 atoms): 3.1 min (64 k-points) and 28 min (216 k-points) on 16 vCPUs.", "Together these used 8.3 vCPU-hours."]}}